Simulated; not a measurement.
{"material": "Pm-3m SmRh(110) on Pm-3m ScPd₃(110)", "family": "joints between two conductors", "design": {"substrate": "ScPd3", "film": "SmRh", "fit": 1}, "method": "One abrupt interface between two stoichiometric slabs in vacuum, at 0 K, with the film strained to the substrate. Indices are on the axes of each space group's standard setting. Each crystal was relaxed beforehand in r²SCAN+rVV10 in VASP. The learned potential PET-MAD ranked its faces and endings, and with D3 chose the arrangement, and but for magnetic metals and some other magnets set the film's thinning and inner displacements and each slab's far face, which DFT holds as they are. r²SCAN+rVV10 in our DFT code (PAW, 480 eV, dipole correction) relaxed up to 6 Å on each side of the interface, and the same atoms of each slab alone, for up to three pairs of endings. The values are those of the pair with the highest work of separation less the cost of its two cuts, which is the potential's less what the bare slabs gain in DFT.", "check_against_measurements": {"summary": "The works were compared with published values for 30 pairs. The 6 pairs of solid elements, whose values rest on estimated surface energies, were 0.27 J/m² off (root mean square), but the 24 of a metal on a carbide, nitride or boride, mostly measured as liquid drops and then raised by 28% (the median by which the solid metals' calculated surface energies exceed their liquids' measured surface tensions), were 1.3 J/m² too high on average, and their differences hardly beat predicting none (1.15 against 1.26 J/m²). The work functions of 41 faces, nearly all of elements, were 0.31 eV off, and 0.11 eV too low on average. Works between other compounds, and the distance, are unchecked. About a fifth of the library was added after this comparison: most of its magnets, ordered alloys and semimetals, every crystal of over 24 atoms, and those with Pr, Nd or a noble gas.", "properties": {"work of separation": {"bar": "missed, with an error in a change of 1.18 J/m², against a bar of 0.45 and 1.44 for predicting no change", "least_change_taken_as_resolved": "1.45 J/m²"}, "contact potential": {"bar": "missed, with an error in a change of 0.41 eV, against a bar of 0.30 and 0.82 for predicting no change", "least_change_taken_as_resolved": "0.45 eV"}}}, "warnings": ["The 4f electrons of Sm are held in the core, as for a trivalent atom, by pslibrary's PAW files with an added f projector that was set by agreement with VASP.", "Nothing tests how far the two crystals would react in time, or whether this interface could be grown. Other faces, endings or oxygen contents can give very different values."], "caution": "Some of these results are doubtful; see the notes after them.", "substrate": {"formula": "ScPd3", "space_group": "Pm-3m", "lattice_lengths_A": [3.966, 3.966, 3.966], "face": "(110)", "cells_in_the_ending": 1, "outer_planes_before_relaxing": "Pd₂, ScPd at 1.4 Å, Pd₂ at 2.8 Å", "on_the_relaxed_bare_face": "each element's outermost atom lies at a depth of 0.0 Å for Pd and 1.3 Å for Sc", "bare_work_function_eV": 4.51}, "film": {"formula": "SmRh", "space_group": "Pm-3m", "lattice_lengths_A": [3.468, 3.468, 3.468], "face": "(110)", "cells_in_the_ending": 1, "outer_planes_before_relaxing": "SmRh, SmRh at 2.5 Å", "on_the_relaxed_bare_face": "each element's outermost atom lies at a depth of 0.0 Å for Sm and 0.4 Å for Rh", "note": "The lattice lengths are the unstrained crystal's, and the bare levels the strained film's.", "bare_work_function_eV": 3.4}, "fit": "4 cells of SmRh(110) on 3 of ScPd₃(110), with [001] along [1-11], in 66.7 Å² and 100 atoms; the film is strained by −1.0% and −1.0% in the plane and +1.1% along its normal", "values": {"work_of_separation_J_per_m2": 3.27, "shortest_distance_across_A": 2.72, "contact_potential_eV": -1.11}, "standard_errors": {}, "definitions": {"work_of_separation_J_per_m2": "The energy to part the interface into two relaxed slabs, with the film still strained.", "shortest_distance_across_A": "The shortest distance between an atom of the substrate and one of the film.", "contact_potential_eV": "The film's work function less the substrate's, on the bare faces that join."}, "search": ["the learned potential PET-MAD, with D3's dispersion, relaxed 30 placings of 3 pairs of endings, and has a work of separation of 3.51 J/m² for this one", "ScPd₃ ends, before relaxing and in one cell of its face, in Pd₂, ScPd at 1.4 Å, Pd₂ at 2.8 Å", "SmRh ends, before relaxing and in one cell of its face, in SmRh, SmRh at 2.5 Å", "the potential has no spin, and was given Y in place of Sm"], "other_endings": ["in the same DFT with ScPd₃ ending in ScPd, Pd₂ at 1.4 Å, ScPd at 2.8 Å, which ranks 0.68 J/m² behind: contact potential −0.36 eV and work of separation 2.59 J/m², with a bare work function of 3.76 eV for ScPd₃ and Rh–Sc nearest across (its joined cell's furthest atom, of Rh, moved 0.59 Å)", "in the same DFT with ScPd₃ ending in Pd, ScPd at 1.4 Å, Pd₂ at 2.8 Å (the cut goes through a plane of Pd₂, and leaves it partly filled, with Pd), which ranks 0.72 J/m² behind: contact potential −0.76 eV and work of separation 2.73 J/m², with a bare work function of 4.16 eV for ScPd₃ and Rh–Pd nearest across (its joined cell's furthest atom, of Pd, moved 0.81 Å)"], "bonding": "shortest distance across 2.72 Å (Sm–Pd, the film's atom first); contacts within 1.17 times their covalent radii and 0.7 Å of both atoms' shortest: Sm–Pd 19.5 per nm² at 2.72–3.11 Å, Rh–Pd 12.0 per nm² at 2.77–2.81 Å, Sm–Sc 1.5 per nm² at 3.45 Å", "structure": {"cell_A": [[3.966, 5.608, 0.0], [-7.931, 5.608, 0.0], [0.0, 0.0, 38.4]], "symbols": "Sc Pd Pd Pd Sc Pd Pd Pd Sc Pd Pd Pd Sc Pd Pd Pd Sc Pd Pd Pd Sc Pd Pd Pd Sc Pd Pd Pd Sc Pd Pd Pd Sc Pd Pd Pd Sc Pd Pd Pd Sc Pd Pd Pd Sc Pd Pd Pd Sc Pd Pd Pd Sc Pd Pd Pd Sc Pd Pd Pd Sm Rh Sm Rh Sm Rh Sm Rh Sm Rh Sm Rh Sm Rh Sm Rh Sm Rh Sm Rh Sm Rh Sm Rh Sm Rh Sm Rh Sm Rh Sm Rh Sm Rh Sm Rh Sm Rh Sm Rh", "substrate_atoms": 60, "positions_from_the_learned_potential_A": [[-3.96, 8.42, 7.27], [-7.93, 5.61, 7.19], [-1.98, 9.81, 8.43], [-1.98, 7.02, 8.42], [-3.97, 5.61, 9.9], [-3.97, 8.42, 9.88], [-1.98, 7.01, 11.28], [-5.95, 4.21, 11.28], [-3.97, 8.41, 12.67], [-3.97, 5.61, 12.67], [-1.98, 9.81, 14.08], [-1.98, 7.01, 14.08], [-3.98, 5.61, 15.48], [-3.97, 8.42, 15.48], [-1.99, 7.0, 16.82], [-2.0, 9.82, 16.87], [-3.95, 8.45, 18.38], [-3.93, 5.62, 18.25], [-5.84, 4.22, 19.67], [-1.91, 7.08, 19.55], [0.0, 2.81, 7.27], [0.0, 5.61, 7.19], [1.98, 4.2, 8.43], [-5.95, 7.02, 8.42], [-0.0, 0.0, 9.9], [0.0, 2.81, 9.88], [-5.95, 7.01, 11.28], [1.98, 4.21, 11.28], [-0.0, 2.8, 12.67], [0.0, 0.0, 12.67], [1.98, 4.21, 14.08], [-5.95, 7.01, 14.08], [-3.96, 11.22, 15.46], [0.0, 2.8, 15.48], [-5.95, 7.03, 16.86], [1.99, 4.19, 16.86], [-0.02, 2.76, 18.37], [3.96, 5.61, 18.27], [1.93, 4.3, 19.57], [-5.9, 6.91, 19.57], [-3.96, 2.81, 7.27], [-3.96, 5.61, 7.19], [-1.98, 4.2, 8.43], [-1.98, 1.41, 8.42], [-0.0, 5.61, 9.9], [-3.97, 2.81, 9.88], [1.98, 7.01, 11.28], [-1.98, 4.21, 11.28], [-0.0, 8.41, 12.67], [-0.0, 5.61, 12.67], [-1.98, 4.21, 14.08], [1.98, 7.01, 14.08], [0.01, 5.6, 15.48], [-3.97, 2.8, 15.43], [-1.97, 1.4, 16.87], [-1.97, 4.21, 16.82], [-3.97, 2.81, 18.1], [-0.04, 5.6, 18.25], [-2.06, 4.13, 19.56], [1.87, 7.0, 19.67], [-2.02, 5.61, 31.21], [0.96, 5.6, 30.96], [-0.03, 4.21, 28.78], [-1.03, 7.01, 28.86], [-2.02, 5.61, 26.41], [0.96, 5.61, 26.41], [-0.04, 4.2, 24.09], [-0.99, 7.03, 24.06], [-2.03, 5.61, 21.8], [0.86, 5.56, 21.79], [1.95, 2.81, 31.21], [-3.0, 8.41, 30.96], [-4.0, 7.01, 28.78], [2.94, 4.2, 28.86], [1.95, 2.8, 26.41], [-3.01, 8.41, 26.41], [-4.0, 7.02, 24.1], [2.96, 4.24, 24.05], [1.94, 2.8, 21.81], [-3.13, 8.38, 21.7], [-0.03, 8.41, 31.21], [-1.02, 2.8, 30.96], [1.95, 7.01, 28.78], [-3.01, 4.2, 28.86], [-0.03, 8.41, 26.41], [-1.03, 2.8, 26.41], [1.98, 7.0, 23.94], [-3.04, 4.18, 24.06], [-0.03, 8.41, 21.51], [-0.91, 2.83, 21.72], [3.93, 5.61, 31.21], [-4.99, 5.6, 30.96], [-2.02, 9.82, 28.78], [0.96, 1.4, 28.86], [3.93, 5.61, 26.41], [-4.99, 5.61, 26.41], [-2.04, 9.82, 23.94], [0.93, 1.36, 24.06], [3.94, 5.61, 21.31], [-4.9, 5.65, 21.81]], "relaxed_positions_A": [[-3.96, 8.42, 7.27], [-7.93, 5.61, 7.19], [-1.98, 9.81, 8.43], [-1.98, 7.02, 8.42], [-3.97, 5.61, 9.9], [-3.97, 8.42, 9.88], [-1.98, 7.01, 11.28], [-5.95, 4.21, 11.28], [-3.97, 8.41, 12.67], [-3.97, 5.61, 12.67], [-1.98, 9.81, 14.08], [-1.98, 7.01, 14.08], [-3.97, 5.62, 15.46], [-3.96, 8.42, 15.49], [-1.99, 7.01, 16.83], [-1.99, 9.83, 16.9], [-3.94, 8.44, 18.32], [-3.91, 5.6, 18.28], [-5.85, 4.22, 19.7], [-1.95, 7.1, 19.56], [0.0, 2.81, 7.27], [0.0, 5.61, 7.19], [1.98, 4.2, 8.43], [-5.95, 7.02, 8.42], [-0.0, 0.0, 9.9], [0.0, 2.81, 9.88], [-5.95, 7.01, 11.28], [1.98, 4.21, 11.28], [0.0, 2.8, 12.67], [0.0, 0.0, 12.67], [1.98, 4.21, 14.08], [-5.95, 7.01, 14.08], [-3.97, 11.22, 15.44], [-0.0, 2.79, 15.49], [-5.95, 7.02, 16.87], [1.99, 4.19, 16.87], [-0.02, 2.77, 18.32], [3.97, 5.61, 18.3], [1.9, 4.3, 19.58], [-5.86, 6.91, 19.58], [-3.96, 2.81, 7.27], [-3.96, 5.61, 7.19], [-1.98, 4.2, 8.43], [-1.98, 1.41, 8.42], [-0.0, 5.61, 9.9], [-3.97, 2.81, 9.88], [1.98, 7.01, 11.28], [-1.98, 4.21, 11.28], [0.0, 8.41, 12.67], [0.0, 5.61, 12.67], [-1.98, 4.21, 14.08], [1.98, 7.01, 14.08], [0.01, 5.6, 15.46], [-3.97, 2.8, 15.44], [-1.98, 1.38, 16.9], [-1.97, 4.21, 16.83], [-3.96, 2.81, 18.1], [-0.06, 5.62, 18.27], [-2.0, 4.11, 19.56], [1.87, 7.0, 19.71], [-2.02, 5.61, 31.42], [0.96, 5.6, 31.17], [-0.03, 4.2, 28.99], [-1.03, 7.01, 29.07], [-2.02, 5.6, 26.62], [0.95, 5.6, 26.62], [-0.04, 4.21, 24.23], [-1.0, 7.03, 24.16], [-2.03, 5.61, 21.83], [0.84, 5.55, 21.84], [1.95, 2.8, 31.42], [-3.01, 8.41, 31.17], [-4.0, 7.01, 28.99], [2.94, 4.2, 29.07], [1.95, 2.8, 26.62], [-3.01, 8.41, 26.62], [-4.0, 7.01, 24.23], [2.97, 4.23, 24.16], [1.94, 2.81, 21.86], [-3.11, 8.36, 21.75], [-0.04, 8.41, 31.42], [-1.02, 2.8, 31.17], [1.95, 7.01, 28.99], [-3.01, 4.2, 29.07], [-0.04, 8.41, 26.62], [-1.03, 2.8, 26.62], [1.97, 6.99, 24.03], [-3.04, 4.18, 24.17], [-0.03, 8.4, 21.55], [-0.93, 2.85, 21.78], [3.93, 5.61, 31.42], [-4.99, 5.6, 31.17], [-2.02, 9.81, 28.99], [0.96, 1.4, 29.07], [3.93, 5.6, 26.62], [-4.99, 5.6, 26.62], [-2.05, 9.82, 24.04], [0.92, 1.37, 24.17], [3.94, 5.6, 21.33], [-4.89, 5.66, 21.87]], "largest_force_eV_per_A": 0.031}, "notes_on_the_results": {"known_limit": "Where our DFT code holds a lanthanide's 4f shell in the core, it uses pslibrary's PAW files with an added f projector. That projector was set by agreement with VASP, so a repeat in VASP isn't wholly independent. "}, "run_times": ["structure search with the learned potential PET-MAD and D3 (100 atoms): 155 s on 16 vCPUs (AMD EPYC).", "r²SCAN+rVV10 relaxation of a slab in our DFT code, 7 runs (40 to 100 atoms): 31 to 474 s each on 16 vCPUs (AMD EPYC, Intel Xeon).", "r²SCAN+rVV10 single point of a slab in our DFT code, 7 runs (40 to 100 atoms): 44 to 592 s each on 16 vCPUs (AMD EPYC, Intel Xeon)."]}